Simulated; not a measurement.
{"material": "amorphous SiO₂/largely crystalline HfO₂ with an oxide layer of 75% Ge and 25% Dy", "family": "dipole layers between amorphous silica and largely crystalline hafnia", "design": {"dopant": "Dy", "codopant": "Ge", "share": 75}, "added_cations_1e14_per_cm2": {"Dy": 1.81, "Ge": 5.44}, "method": "Learned potentials made this structure. NEP89 quenched the two films, and PET-MAD relaxed them, and then, with every mass set to 25 u, melted the middle of the stack at 5000 K, held it at 3200 K for 4.5 ps, cooled it to 1400 K in 9 ps and then to 100 K, and relaxed it. r²SCAN in our DFT code at 500 eV (PAW, Γ point, dipole correction) then relaxed it for up to 12 steps, towards 0.12 eV/Å. Atoms tagged 0 stayed where the potentials put them, and those tagged 2 moved as one body. The undoped stacks' and crystalline oxides' values were calculated beforehand in our DFT code, with the same PAW files. A threshold shift is the vacuum step of a blank, which is the same stack with a layer of HfO₂, less this stack's. The learned potential is poor for open 4f shells, so it melted Y in place of Dy, and only the DFT relaxation tells the two apart. There Dy is trivalent, with its 4f electrons held in the core, so their levels are left out of the gap.", "check_against_measurements": "This method missed its check: for six elements, differences between mean shifts were 0.32 V off, where 0.25 was allowed and predicting no change gives 0.44. That supports a large change's direction, and not its size. The other quantities are unchecked. Measured with Dy alone, in other stacks: about −0.25 V from a 1 nm cap, of which an unknown share reached the interface (Van Elshocht et al., Journal of Vacuum Science and Technology B 27, 209, 2009). No measured shift was compared for Ge.", "limits": "There is no silicon channel, gate metal or fixed charge, and the layer was put at the interface by hand. The potentials have no explicit long-range electrostatics. PET-MAD's energies favour large dipoles more than r²SCAN's do, so it probably exaggerates differences between layers. The slab's free faces can set its gap. The melt's height is fixed by an assumed volume for each oxide, which the added thickness mostly repeats.", "note": "This is one small glass. Its step scatters from glass to glass by 0.6 to 1.2 V, depending on the layer, so only the mean of many is a prediction. A state's shares are as our DFT code divides it among the atoms, and another division would give other shares.", "caution": "Some of these results are doubtful; see the notes after them.", "zero_of_the_shifts": "The blank only adds HfO₂ to HfO₂, which should shift nothing, yet its vacuum step lies 0.26 ± 0.05 V from that of the stack with no layer, for an unknown cause. So the zero of these shifts is unsure by about that much, and those from the blank were mostly more negative than the measured ones. This layer's mean shift is negative from the blank and positive from the stack with no layer, so the calculation doesn't show which way it moves a threshold.", "threshold_shift_of_all_cells_V": {"mean": -0.14, "standard_error": 0.072, "cells": 127, "mean_from_the_stack_with_no_layer": 0.128}, "r2SCAN": {"vacuum_step_hafnia_less_silica_eV": -1.973, "slab_gap_eV": 4.146, "highest_filled_state_shares": {"O": 0.93, "Si": 0.03, "Hf": 0.0, "Ge": 0.01, "Dy": 0.03}, "lowest_empty_state_shares": {"O": 0.41, "Si": 0.0, "Hf": 0.59, "Ge": 0.0, "Dy": 0.0}, "threshold_shift_V": 0.067, "largest_force_left_eV_per_angstrom": 0.108, "dopants": {"Dy": {"effective_coordination_number": 5.84, "oxygen_bond_angstrom": 2.263, "share_of_its_oxygens_on_Si": 0.31, "share_of_its_oxygens_on_Hf": 0.54}, "Ge": {"effective_coordination_number": 4.11, "oxygen_bond_angstrom": 1.759, "share_of_its_oxygens_on_Si": 0.09, "share_of_its_oxygens_on_Hf": 0.78}}, "Si_O_Si_bridges": 45, "oxygens_on_one_Si": 6, "O_O_bonds": 0}, "structure_from_the_learned_potentials": {"cell_angstrom": [10.5, 10.5, 29.0], "elements": "O O O O O Si O Si O O O O Si O Si O Si O Si O O O O Si O Si Si Si O Si O O O Si O Si Si O Si Si O O Si O O Si O Si O O O O O O O Si Si O O O O Si O O O O O O Si O O Si O Hf O O O O Hf Hf O O Hf O O Hf O O Hf O Hf O O O O O Hf O Hf O O O O O O O Hf O O O Hf Hf Hf O O Hf O Hf Hf O O O Hf Hf Hf O O O O O O Hf Hf Hf O O Hf O O O O O O Hf O O O Ge Ge O O O O O Dy Dy Ge Ge O O O O O O Ge O Ge", "tags": "00010111010101100110000000010110111000000010110111001100010111111011110112222121121122112121222212112222122121122112121222111122211211121111121211111111111111111111111", "positions_angstrom": [[1.98, 3.914, 7.822], [7.871, 2.614, 7.94], [5.545, 5.747, 6.444], [4.705, 7.752, 9.887], [4.013, 0.08, 5.864], [1.479, 1.732, 11.868], [3.487, 5.138, 10.231], [0.46, 4.628, 11.542], [9.98, 6.447, 5.063], [7.338, 3.495, 12.137], [4.756, 4.007, 8.212], [4.667, 2.616, 13.925], [0.583, 4.335, 8.552], [6.7, 9.406, 10.103], [3.844, 8.467, 11.056], [0.914, 9.46, 8.802], [7.845, 2.907, 6.325], [0.404, 2.981, 11.904], [2.031, 10.476, 9.402], [8.814, 4.104, 5.804], [8.344, 1.584, 5.49], [6.611, 7.559, 8.121], [1.002, 4.284, 5.409], [5.262, 9.753, 6.48], [1.362, 9.98, 6.288], [8.335, 0.04, 6.012], [10.143, 5.045, 5.903], [7.721, 1.85, 11.85], [5.351, 8.254, 5.857], [7.096, 7.296, 13.244], [2.85, 2.466, 12.154], [2.798, 0.661, 8.116], [9.62, 5.054, 12.248], [6.345, 9.728, 11.668], [4.19, 4.79, 12.674], [9.176, 7.733, 5.701], [5.084, 4.227, 6.642], [10.095, 8.07, 6.998], [2.203, 3.553, 6.234], [0.196, 9.522, 7.353], [6.27, 3.27, 6.074], [4.989, 9.603, 8.067], [4.275, 3.148, 12.446], [9.394, 0.018, 7.267], [8.376, 1.8, 10.358], [4.822, 4.279, 9.829], [2.123, 1.965, 5.929], [3.174, 5.664, 11.743], [6.482, 0.815, 11.894], [6.13, 5.127, 10.242], [6.756, 10.362, 6.352], [8.835, 9.25, 5.083], [3.144, 7.267, 11.844], [4.809, 9.34, 12.008], [10.26, 2.956, 8.725], [2.582, 0.539, 6.517], [6.294, 7.138, 6.574], [2.883, 9.538, 10.37], [7.734, 7.048, 5.893], [5.549, 6.974, 13.638], [8.468, 4.388, 9.949], [7.455, 4.868, 11.163], [7.463, 6.194, 12.106], [1.724, 5.244, 12.326], [1.399, 1.094, 10.391], [10.331, 5.324, 7.505], [4.902, 3.011, 10.898], [0.738, 5.001, 9.998], [8.73, 2.925, 9.261], [2.611, 1.386, 15.755], [3.7, 4.014, 5.826], [5.795, 8.588, 9.048], [1.362, 6.453, 16.773], [1.849, 7.366, 22.41], [5.347, 0.683, 23.937], [0.099, 0.996, 22.111], [5.346, 3.49, 23.875], [1.896, 2.407, 20.114], [8.85, 2.116, 22.405], [3.59, 3.789, 19.605], [7.058, 7.08, 18.457], [1.847, 0.683, 23.932], [1.774, 6.486, 18.752], [3.703, 2.777, 17.801], [5.35, 8.743, 23.884], [5.35, 7.367, 22.414], [1.935, 4.898, 20.118], [1.954, 10.256, 19.903], [3.6, 10.032, 23.509], [8.056, 4.675, 18.725], [0.1, 10.034, 23.507], [2.135, 4.199, 15.158], [3.598, 0.997, 22.117], [8.849, 5.931, 23.935], [5.344, 5.929, 23.937], [7.103, 8.775, 21.932], [8.557, 0.368, 17.827], [0.098, 6.249, 22.115], [5.033, 6.474, 18.438], [5.522, 10.075, 20.264], [1.847, 5.93, 23.93], [3.598, 6.25, 22.115], [1.845, 3.49, 23.87], [7.098, 6.251, 22.122], [4.012, 0.123, 18.355], [3.592, 3.52, 21.92], [0.096, 4.779, 23.5], [5.135, 2.288, 20.239], [0.098, 8.77, 21.929], [8.813, 7.433, 20.181], [0.264, 3.665, 19.813], [3.595, 4.78, 23.501], [5.347, 2.116, 22.408], [4.966, 4.761, 15.756], [1.845, 7.751, 20.362], [7.1, 10.033, 23.513], [8.945, 2.625, 20.266], [1.847, 2.115, 22.401], [7.085, 3.37, 19.758], [1.852, 8.741, 23.879], [8.847, 3.492, 23.874], [0.094, 3.521, 21.916], [3.732, 3.168, 15.672], [0.088, 8.078, 16.168], [0.184, 9.339, 19.802], [8.664, 10.012, 19.777], [7.097, 3.524, 21.922], [7.099, 1.001, 22.124], [8.85, 8.742, 23.887], [0.0, 0.344, 18.319], [3.414, 5.32, 18.211], [7.097, 4.781, 23.506], [7.086, 8.727, 19.808], [3.585, 9.098, 19.872], [0.484, 8.195, 18.235], [8.853, 0.684, 23.934], [7.426, 8.007, 16.532], [6.84, 9.555, 17.9], [5.269, 7.55, 20.228], [1.036, 9.706, 15.537], [5.471, 4.747, 19.577], [3.607, 8.774, 21.927], [6.837, 1.658, 18.543], [8.85, 7.369, 22.415], [8.702, 1.54, 13.044], [3.481, 7.807, 18.376], [9.023, 6.898, 17.084], [1.274, 0.742, 14.8], [10.042, 3.036, 16.5], [0.099, 2.035, 15.09], [8.899, 9.434, 16.381], [1.263, 0.638, 13.05], [3.15, 6.791, 14.718], [7.835, 7.351, 14.679], [9.295, 3.478, 13.681], [2.045, 1.183, 18.1], [1.694, 5.898, 15.118], [8.787, 6.266, 18.744], [10.388, 5.57, 19.091], [7.262, 8.784, 12.602], [5.469, 7.239, 16.466], [9.616, 4.423, 15.617], [8.657, 2.116, 16.949], [0.65, 3.08, 17.86], [5.373, 0.889, 19.101], [0.393, 6.903, 14.549], [4.784, 6.344, 15.058]]}, "structure_after_r2SCAN": {"cell_angstrom": [10.5, 10.5, 29.0], "elements": "O O O O O Si O Si O O O O Si O Si O Si O Si O O O O Si O Si Si Si O Si O O O Si O Si Si O Si Si O O Si O O Si O Si O O O O O O O Si Si O O O O Si O O O O O O Si O O Si O Hf O O O O Hf Hf O O Hf O O Hf O O Hf O Hf O O O O O Hf O Hf O O O O O O O Hf O O O Hf Hf Hf O O Hf O Hf Hf O O O Hf Hf Hf O O O O O O Hf Hf Hf O O Hf O O O O O O Hf O O O Ge Ge O O O O O Dy Dy Ge Ge O O O O O O Ge O Ge", "tags": "00010111010101100110000000010110111000000010110111001100010111111011110112222121121122112121222212112222122121122112121222111122211211121111121211111111111111111111111", "positions_angstrom": [[1.98, 3.914, 7.822], [7.871, 2.614, 7.94], [5.545, 5.747, 6.444], [4.739, 7.782, 9.906], [4.013, 0.08, 5.864], [1.545, 1.769, 11.809], [3.516, 5.171, 10.214], [0.533, 4.642, 11.554], [9.98, 6.447, 5.063], [7.368, 3.601, 12.078], [4.756, 4.007, 8.212], [4.844, 2.576, 13.793], [0.583, 4.335, 8.552], [6.734, 9.446, 10.067], [3.878, 8.504, 11.067], [0.914, 9.46, 8.802], [7.845, 2.907, 6.325], [0.443, 2.993, 11.904], [2.038, 10.475, 9.395], [8.814, 4.104, 5.804], [8.344, 1.584, 5.49], [6.611, 7.559, 8.121], [1.002, 4.284, 5.409], [5.262, 9.753, 6.48], [1.362, 9.98, 6.288], [8.335, 0.04, 6.012], [10.143, 5.045, 5.903], [7.719, 1.933, 11.852], [5.351, 8.254, 5.857], [7.284, 7.348, 13.074], [2.899, 2.536, 12.118], [2.798, 0.661, 8.116], [9.722, 5.103, 12.279], [6.394, 9.793, 11.626], [4.292, 4.801, 12.627], [9.176, 7.733, 5.701], [5.084, 4.227, 6.642], [10.095, 8.07, 6.998], [2.203, 3.553, 6.234], [0.196, 9.522, 7.353], [6.27, 3.27, 6.074], [4.989, 9.603, 8.067], [4.357, 3.158, 12.372], [9.394, 0.018, 7.267], [8.414, 1.852, 10.381], [4.84, 4.311, 9.797], [2.123, 1.965, 5.929], [3.25, 5.689, 11.732], [6.492, 0.883, 11.846], [6.14, 5.178, 10.179], [6.756, 10.362, 6.352], [8.835, 9.25, 5.083], [3.201, 7.289, 11.857], [4.868, 9.381, 11.992], [10.26, 2.956, 8.725], [2.582, 0.539, 6.517], [6.294, 7.138, 6.574], [2.888, 9.555, 10.388], [7.734, 7.048, 5.893], [5.764, 6.933, 13.471], [8.502, 4.427, 9.884], [7.484, 4.938, 11.056], [7.639, 6.337, 11.854], [1.818, 5.234, 12.332], [1.437, 1.15, 10.331], [10.331, 5.324, 7.505], [4.956, 3.025, 10.828], [0.775, 4.991, 10.001], [8.738, 2.941, 9.246], [2.832, 1.381, 15.612], [3.7, 4.014, 5.826], [5.815, 8.605, 9.041], [1.623, 6.39, 16.604], [2.16, 7.262, 22.223], [5.658, 0.579, 23.75], [0.41, 0.892, 21.924], [5.657, 3.386, 23.688], [2.203, 2.311, 19.936], [9.161, 2.012, 22.218], [3.891, 3.696, 19.437], [7.35, 6.99, 18.271], [2.158, 0.579, 23.745], [2.071, 6.392, 18.564], [4.016, 2.669, 17.653], [5.662, 8.639, 23.696], [5.661, 7.263, 22.227], [2.233, 4.807, 19.942], [2.257, 10.162, 19.73], [3.911, 9.928, 23.322], [8.34, 4.588, 18.538], [0.412, 9.93, 23.32], [2.392, 4.167, 15.049], [3.91, 0.893, 21.93], [9.16, 5.826, 23.748], [5.655, 5.825, 23.75], [7.414, 8.671, 21.745], [8.848, 0.294, 17.656], [0.41, 6.145, 21.928], [5.332, 6.369, 18.254], [5.824, 9.982, 20.102], [2.158, 5.826, 23.743], [3.91, 6.146, 21.928], [2.156, 3.386, 23.683], [7.409, 6.147, 21.935], [4.31, 0.017, 18.181], [3.903, 3.416, 21.733], [0.407, 4.675, 23.312], [5.436, 2.178, 20.061], [0.41, 8.666, 21.742], [9.113, 7.324, 19.997], [0.573, 3.578, 19.636], [3.906, 4.676, 23.314], [5.659, 2.011, 22.221], [5.25, 4.706, 15.588], [2.154, 7.653, 20.182], [7.411, 9.929, 23.326], [9.248, 2.533, 20.082], [2.159, 2.011, 22.214], [7.393, 3.272, 19.562], [2.163, 8.637, 23.692], [9.159, 3.387, 23.686], [0.405, 3.417, 21.729], [3.975, 3.135, 15.56], [0.374, 8.06, 16.023], [0.48, 9.256, 19.632], [8.957, 9.907, 19.606], [7.408, 3.42, 21.735], [7.41, 0.897, 21.936], [9.162, 8.638, 23.7], [0.28, 0.268, 18.169], [3.71, 5.218, 18.033], [7.408, 4.676, 23.319], [7.383, 8.632, 19.625], [3.883, 8.998, 19.691], [0.803, 8.128, 18.072], [9.165, 0.58, 23.747], [7.697, 7.949, 16.348], [7.118, 9.476, 17.74], [5.57, 7.449, 20.047], [1.308, 9.72, 15.454], [5.772, 4.642, 19.399], [3.919, 8.669, 21.74], [7.135, 1.552, 18.372], [9.161, 7.265, 22.228], [8.642, 1.632, 13.092], [3.786, 7.706, 18.198], [9.311, 6.861, 16.906], [1.49, 0.742, 14.669], [10.34, 2.994, 16.366], [0.319, 2.044, 14.91], [9.169, 9.376, 16.201], [1.401, 0.604, 12.93], [3.399, 6.759, 14.614], [8.066, 7.32, 14.486], [9.325, 3.551, 13.675], [2.334, 1.076, 17.93], [1.93, 5.856, 14.943], [9.082, 6.176, 18.543], [10.68, 5.474, 18.896], [7.361, 8.885, 12.548], [5.746, 7.168, 16.297], [9.886, 4.431, 15.582], [8.959, 2.06, 16.815], [0.974, 2.98, 17.701], [5.67, 0.783, 18.922], [0.663, 6.918, 14.393], [5.031, 6.291, 14.897]]}, "notes_on_the_results": {"known_limit": "Where our DFT code holds a lanthanide's 4f shell in the core, it uses pslibrary's PAW files with an added f projector. That projector was set by agreement with VASP, so a repeat in VASP isn't wholly independent. "}, "run_times": ["melt and quench of 2 cells with the learned potential PET-MAD, 64 runs (167 atoms): 2,056 to 4,812 s each on 4 vCPUs (AMD EPYC, Intel Xeon).", "r²SCAN relaxation in our DFT code, 127 runs (167 atoms): 103 to 2,742 s each on 16 vCPUs (AMD EPYC, Intel Xeon).", "HSE06 single point in our DFT code, 4 runs (167 atoms): 572 to 2,752 s each on 16 vCPUs (AMD EPYC, Intel Xeon)."]}